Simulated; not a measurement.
{"formula": "C2H2N8O3Pb", "space_group": "C2/c", "property": "Seebeck coefficient against doping and temperature", "of": {"carriers": "holes"}, "method": {"name": "Boltzmann equation at a constant relaxation time, on r²SCAN's bands with spin–orbit coupling and without rVV10", "program": "The DFT code and BoltzTraP2 26.3.1", "known_error": "In our only tests with gaps over 1 eV in r²SCAN, on three oxides and TiCoSb, whose gaps reach 2.2 eV, it fell short of all 14 measured coefficients, typically by a third."}, "notes": ["BoltzTraP2 interpolated the bands from 129 k-points that symmetry leaves distinct, and misses further points near the edges by about 4 meV.", "Each mass is that of one parabolic band with as many holes and the same conductivity or Seebeck coefficient.", "The values without an axis are for grains of all orientations side by side. In so low a symmetry the axes are the conductivity's principal ones, which are found anew at each doping and temperature.", "While one sign of carrier conducts, the coefficient depends on how the relaxation time changes with energy, and not on its length. The second set of values has scattering in proportion to the density of states, which in doped crystals missed measurements by more, nearly always falling short, and sometimes had the wrong sign.", "Doping only moves the Fermi level in the static crystal's bands, which is crude at 10²¹ per cm³. Phonon drag and polarons are left out, and whether the crystal can be so doped or so heated isn't calculated.", "The remaining notes are on the crystal's structure and ground state.", "The gap in r²SCAN+rVV10 is typically 20 to 30% too narrow, by our tests."], "caution": "Some of these results are doubtful; see the notes after them.", "structure": {"cell": {"a": 14.314, "b": 6.464, "c": 8.454, "beta": 121.34}, "sites": [["Pb", "4e", 0, 0.1003, 0.25], ["C", "8f", 0.2421, 0.2382, 0.91], ["O", "4e", 0, 0.481, 0.25], ["O", "8f", 0.0744, 0.2109, 0.0239], ["N", "8f", 0.1483, 0.1992, 0.753], ["N", "8f", 0.1708, 0.2026, 0.6185], ["N", "8f", 0.1789, 0.2428, 0.1317], ["N", "8f", 0.2252, 0.2623, 0.3148], ["H", "8f", 0.0179, 0.4258, 0.853]], "relaxed_in": "r²SCAN+rVV10", "starting_structure": "a measured one from the Crystallography Open Database"}, "values": {"net_doping_per_cm3": [1e+18, 1e+19, 1e+20, 1e+21], "seebeck_coefficient_microvolt_per_K": {"300 K": [725, 526, 328, 129], "600 K": [771, 573, 374, 173], "900 K": [797, 599, 400, 200]}, "seebeck_coefficient_with_scattering_by_density_of_states_microvolt_per_K": {"300 K": [696, 498, 301, 110], "600 K": [765, 567, 369, 174], "900 K": [816, 618, 420, 227]}, "seebeck_coefficient_by_axis_microvolt_per_K": {"best conducting": {"300 K": [720, 522, 323, 124], "600 K": [767, 568, 370, 169], "900 K": [794, 595, 397, 197]}, "second": {"300 K": [727, 529, 330, 129], "600 K": [766, 568, 369, 166], "900 K": [789, 591, 392, 191]}, "third": {"300 K": [754, 556, 359, 166], "600 K": [807, 608, 410, 210], "900 K": [830, 631, 433, 232]}}, "conductivity_over_relaxation_time_1e18_per_ohm_m_s": {"300 K": [0.0058, 0.058, 0.57, 4.8], "600 K": [0.0036, 0.036, 0.36, 3.1], "900 K": [0.0026, 0.026, 0.26, 2.3]}, "conductivity_over_relaxation_time_by_axis_1e18_per_ohm_m_s": {"best conducting": {"300 K": [0.011, 0.11, 1.1, 9.0], "600 K": [0.0066, 0.066, 0.65, 5.7], "900 K": [0.0047, 0.047, 0.46, 4.2]}, "second": {"300 K": [0.0049, 0.049, 0.48, 4.1], "600 K": [0.003, 0.03, 0.3, 2.6], "900 K": [0.0021, 0.021, 0.21, 1.9]}, "third": {"300 K": [0.0015, 0.015, 0.15, 1.4], "600 K": [0.0012, 0.012, 0.12, 1.1], "900 K": [0.001, 0.01, 0.1, 0.97]}}, "fermi_level_below_the_valence_band_top_eV": {"300 K": [-0.17, -0.11, -0.05, 0.02], "600 K": [-0.39, -0.27, -0.15, -0.02], "900 K": [-0.62, -0.44, -0.26, -0.07]}, "conductivity_mass_in_electron_masses": {"300 K": [4.9, 4.9, 5.0, 5.8], "600 K": [7.8, 7.8, 7.9, 9.0], "900 K": [11, 11, 11, 12]}, "seebeck_mass_in_electron_masses": {"300 K": [6.0, 6.0, 5.9, 5.0], "600 K": [4.3, 4.3, 4.2, 3.8], "900 K": [3.5, 3.5, 3.5, 3.2]}, "highest_power_factor_over_relaxation_time_1e10_W_per_m_K2_s": {"300 K": 9.5, "600 K": 9.7, "900 K": 9.3}, "doping_at_that_power_factor_per_cm3": {"300 K": 5e+20, "600 K": 8e+20, "900 K": 1e+21}, "seebeck_coefficient_at_that_power_factor_microvolt_per_K": {"300 K": 189, "600 K": 197, "900 K": 200}, "gap_of_these_bands_eV": 3.27}, "ground_state": {"method": "r²SCAN+rVV10", "program": "dft", "energy_above_hull_meV_per_atom": 492, "magnetic_order": "none"}, "notes_on_the_results": {"notes": ["The bands have a gap of 3.27 eV, against a gap of 3.33 eV without spin–orbit coupling.", "Within 0.3 eV of their top, the valence bands have maxima at the zone-boundary point k = (0.5, 0.5, −0.5) (2 valleys), at the zone-boundary point k = (1, 0, −0.5) (one valley, 0.11 eV lower) and at a point near k = (0.31, 0, −0.15) (2 valleys, 0.26 eV lower). Here k is in the reciprocal axes of the conventional cell. Valleys with a barrier of under 15 meV between them count as one.", "The highest power factor is sought among the dopings of 10¹⁷ to 10²¹ per cm³ that give the coefficient the carriers' own sign, and leave the Fermi level within 0.5 eV of the gap. At 900 K it is still rising at one of those limits."]}, "run_times": {"this_property": ["r²SCAN single point (32 atoms, 36 k-points): 11 s on 4 vCPUs (AMD EPYC).", "r²SCAN single point (32 atoms, 120 k-points): 10 s on 16 vCPUs (AMD EPYC).", "r²SCAN single point with band energies, 2 runs (32 atoms, 36 k-points): 10 s (bands at 32 k-points) and 11 s (bands at 66 k-points) on 16 vCPUs (AMD EPYC).", "r²SCAN+SOC single point with band energies, 2 runs (32 atoms, 36 k-points): 23 s (bands at 36 k-points) and 76 s (bands at 129 k-points) on 16 vCPUs.", "BoltzTraP2, band interpolation and Boltzmann transport (32 atoms, 13 bands, 129 irreducible k-points): 5 s on 4 vCPUs (AMD EPYC).", "BoltzTraP2, band interpolation and search for valleys (32 atoms, 13 bands, 129 irreducible k-points): 2 s on 4 vCPUs (AMD EPYC).", "Together these used 36 vCPU-minutes."]}}